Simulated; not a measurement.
{"formula": "La3Zn2In3", "space_group": "Immm", "property": "relaxed structure and formation energy", "method": {"name": "r²SCAN", "program": "dft", "known_error": "On alloys and other crystals with few anions or none in our tests, it missed measured formation enthalpies by 0.05 eV per atom and volumes by 1.5% on average. Its competing phases and elements may have used any of our builds. Put on one zero, their energies agreed within 0.13 meV per atom in nine of ten, but about one magnetic run in fifty ended in another state."}, "notes": ["A learned potential took the relaxation's first steps, and DFT finished it. No distortion of lower symmetry was looked for, except any that an order of spins or orbitals brings, so the crystal may be unstable against one.", "The hull is built from a list of measured and predicted phases of these elements, in the same method. Most of those were relaxed by a learned potential and then loosely by DFT, which in a few left the potential's cell as it was.", "The states at the Fermi level are averaged over about 0.1 eV.", "A label such as La1 counts that element's sites, in the structure's order.", "The formation energy is relative to double hcp La, hcp Zn and tetragonal In.", "Our list of phases has no other structure of this formula, so none was compared."], "values": {"formation_energy_eV_per_atom": -0.535, "energy_above_hull_meV_per_atom": 80, "cohesive_energy_eV_per_atom": 3.28, "band_gap_eV": 0.0, "states_at_fermi_level_per_eV_per_atom": 0.47, "unenhanced_sommerfeld_coefficient_mJ_per_K2_per_mol_of_atoms": 1.11, "density_g_per_cm3": 7.04, "volume_Å3_per_atom": 26.29, "magnetic_order": "none", "dimensions_of_bonding": 3, "is_polar": false, "nearest_neighbours_Å": {"Zn–In": 2.87, "La–Zn": 3.0, "La–In": 3.47}, "neighbours": {"La1": "8 In (4 at 3.47 and 4 at 3.48 Å) and 4 La at 3.65 Å", "La2": "4 Zn (2 at 3.00 and 2 at 3.04 Å), 7 In (4 at 3.48, 2 at 3.52 and 1 at 3.56 Å) and 2 La at 3.65 Å", "Zn": "4 In (2 at 2.87 and 2 at 3.24 Å) and 4 La (2 at 3.00 and 2 at 3.04 Å)", "In1": "8 La (4 at 3.48 and 4 at 3.52 Å) and 4 In at 3.61 Å [cuboctahedron]", "In2": "4 Zn (2 at 2.87 and 2 at 3.24 Å, the nearest two 110° apart), 7 La (2 at 3.47, 4 at 3.48 and 1 at 3.56 Å) and 2 In at 3.61 Å"}, "shortest_distances_of_other_pairs_Å": {"Zn–Zn": 3.5}, "lowest_mixture_of_other_formulas": [{"formula": "LaZnIn", "space_group": "P6_3mc", "share_of_atoms": 0.75, "formation_energy_eV_per_atom": -0.6, "structure_is_from": "our own calculations"}, {"formula": "LaIn", "space_group": "I4/mmm", "share_of_atoms": 0.25, "formation_energy_eV_per_atom": -0.66, "structure_is_from": "our own calculations"}], "energy_above_that_mixture_meV_per_atom": 80}, "structure": {"cell": {"a": 4.717, "b": 5.113, "c": 17.443}, "sites": [["La", "2a", 0, 0, 0], ["La", "4j", 0.5, 0, 0.3504], ["Zn", "4i", 0, 0, 0.2401], ["In", "2c", 0.5, 0.5, 0], ["In", "4j", 0.5, 0, 0.1462]], "relaxed_in": "r²SCAN", "before_relaxation": {"source": "a calculated one from the Alexandria database", "space_group": "Immm", "cell": {"a": 4.725, "b": 5.121, "c": 17.558}, "sites": [["La", "2a", 0, 0, 0], ["La", "4j", 0.5, 0, 0.3509], ["Zn", "4i", 0, 0, 0.2411], ["In", "2c", 0.5, 0.5, 0], ["In", "4j", 0.5, 0, 0.1444]]}}, "notes_on_the_results": {"notes": ["No lower state came from starting with parallel or opposed spins."]}, "run_times": {"relaxation_and_ground_state": ["The learned potential PET-MAD, first guess at the structure, which DFT may not use (8 atoms): 11 s on 4 vCPUs (AMD EPYC).", "r²SCAN single point, 9 runs (8 atoms): from 14 s (196 k-points, light settings) to 47 s (200 k-points, spin-polarised, light settings) on 4 vCPUs (Intel Xeon), summing to 3.4 min.", "r²SCAN single point, 4 runs (16 atoms, spin-polarised, light settings): from 10 s (100 k-points) to 27 s (120 k-points) on 16 vCPUs, summing to 70 s.", "r²SCAN relaxation (8 atoms, 240 k-points, 5 steps): 12 s on 16 vCPUs (Intel Xeon).", "r²SCAN single point with band energies (8 atoms, 240 k-points, bands at 220 k-points): 7 s on 16 vCPUs (AMD EPYC).", "Together these used 38 vCPU-minutes."]}}